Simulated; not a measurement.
{"formula": "CuGaSe2", "space_group": "I-42d", "property": "the gap and the moments in a hybrid functional", "method": {"name": "a hybrid functional, starting from the crystal as relaxed in r²SCAN", "program": "dft", "settings": {"hybrid": "r2SCANh"}, "run_in": "r²SCANh", "as_run": ["The DFT code calculated the crystal as relaxed in r²SCAN, with no atom moved, in r²SCANh, which has 10% exact exchange at every range, with the rest of exchange and correlation from r²SCAN."], "in_general": "Bands and any moments are made self-consistent in the hybrid from the ground state's magnetic order, with atoms held and without spin–orbit coupling. The less a crystal screens, the more exact exchange it needs. In our tests against 125 nonmagnetic solids' measured gaps, HSE06 was mostly nearer where PBE0 gave under 5 eV, which averaged 0.5 too wide. PBE0 was nearer above. Beyond 6.5 eV both fell short. The DFT code gives the levels and the moments, and our own scripts find the band edges among them."}, "notes": ["The DFT code calculated the crystal as relaxed in r²SCAN, with no atom moved, in r²SCANh, which has 10% exact exchange at every range, with the rest of exchange and correlation from r²SCAN."], "structure": {"cell": {"a": 5.608, "c": 11.097}, "sites": [["Cu", "4a", 0, 0, 0], ["Ga", "4b", 0, 0, 0.5], ["Se", "8d", 0.2464, 0.25, 0.125]], "relaxed_in": "r²SCAN", "starting_structure": "a measured one from the Crystallography Open Database"}, "values": {"band_gap_by_r²SCANh_in_eV": 1.22}, "notes_on_the_results": {"notes": ["Band gap (r²SCANh): 1.22 eV, direct, at Γ. r²SCAN's own gap is 0.57 eV, and direct."]}, "run_times": {"this_calculation": ["r²SCANh single point (8 atoms, 5×5×5 k-mesh): 1.8 min on 16 vCPUs (Intel Xeon).", "r²SCANh single point with band energies (8 atoms, 5×5×5 k-mesh, bands at 1 k-point): 56 s on 16 vCPUs (Intel Xeon).", "Together these used 44 vCPU-minutes."]}}